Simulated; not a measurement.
{"formula": "Mg2GeO4", "space_group": "Imma", "property": "point defect", "of": {"defect": "interstitial Ge"}, "method": {"name": "HSE06 supercell at one k-point, with the atoms held where r²SCAN left them after a search in PBEsol, and corrected for its size", "program": "VASP 6.6.1, with our DFT code for the band gap and the permittivities, and pydefect 0.10.1 for the correction"}, "notes": ["Charges from +4 to 0 were calculated, in a supercell of 84 atoms whose images lie 10.2 Å apart. There, at one mean-value k-point, away from Γ, VASP relaxed 19 defect structures with PBEsol, and then, with r²SCAN, the best at each charge that the defect held. A relaxation stops, often at its first step in the second functional, once it is predicted to gain under 4 meV more in the first or 8 meV in the second, and that gain is counted. One that runs out of steps may have up to 50 meV left. The size correction (after Kumagai and Oba) uses a static permittivity of 7.1 to 12.8 by axis.", "Only its likeliest places were calculated, so a lower one may have been missed. Only the nearest neighbours are listed, so longer bonds may be left out.", "The remaining notes are on the crystal's structure and ground state.", "The gap in r²SCAN is typically 20 to 30% too narrow, by our tests."], "caution": "Some of these results are doubtful; see the notes after them.", "values": {"host_band_gap_eV": 4.93, "stable_charges": [4, 2, 0], "further_charges_may_be_stable": true, "transition_levels": [{"charges": "+4/+2", "above_valence_band_eV": 3.4, "below_conduction_band_eV": 1.53}, {"charges": "+2/0", "above_valence_band_eV": 4.12, "below_conduction_band_eV": 0.81}]}, "structure": {"cell": {"a": 5.891, "b": 5.871, "c": 8.355}, "sites": [["Mg", "4c", 0.25, 0.25, 0.25], ["Mg", "4e", 0, 0.25, 0.6396], ["Ge", "4a", 0, 0, 0], ["O", "8h", 0, 0.0141, 0.2208], ["O", "8i", 0.2221, 0.25, 0.0007]], "relaxed_in": "r²SCAN", "starting_structure": "a guess, made by putting other elements into another crystal's structure, and relaxing or resizing it with learned potentials"}, "ground_state": {"method": "r²SCAN", "program": "our DFT code", "energy_above_hull_meV_per_atom": 52, "magnetic_order": "none"}, "notes_on_the_results": {"notes": ["VASP then ran HSE06 on five of the defect's structures and on the perfect cell, with the atoms held. Those are the states that were stable in r²SCAN or might become so, and the hybrid hasn't tested any other charge. The valence-band top is the perfect cell's highest level, moved by r²SCAN's step from its k-point to the true top, and the gap of 4.9 eV is HSE06's by our DFT code.", "As the Fermi level rises through the gap, the defect's charge goes from +4 to +2, then 0. (+4/+2) lies 3.40 eV above the valence-band top and 1.53 eV below the conduction-band bottom. It takes more than one electron at once (negative U), and there the charge +3 lies 0.33 eV higher. (+2/0) lies 4.12 eV above the valence-band top and 0.81 eV below the conduction-band bottom. It takes more than one electron at once (negative U), and there the charge +1 lies 0.59 eV higher. No negative state was found to be stable in the gap.", "Counting from the valence-band top, the study from r²SCAN's energies, in the same gap, has (+4/+2) at 3.35 eV; (+2/0) at 4.10 eV.", "At a charge of +2, it has 3 O at 1.86 to 2.14 Å, and one Mg atom has moved 1.5 Å away from it. At a charge of 0, it has 2 O at 1.84 to 2.24 Å, and one Mg atom has moved 1.2 Å away from it. At a charge of +4, it has 6 O at 1.90 to 1.96 Å, and 2 Mg atoms have moved 1.4 Å away from it.", "No run was made at a negative charge, since the search stops where PBEsol shows no level of the defect's own for more electrons, so such a state isn't ruled out.", "HSE06 often makes so wide a gap too narrow, by a few tenths of an eV or, in the widest, by over 2 eV, so levels may lie further from one edge or both than is given, and one just inside the true gap may be missed.", "The remaining notes are on the crystal's structure and ground state.", "The crystal lies 52 meV per atom above another structure of this formula, a measured one (COD 9010486) in space group Fd-3m."], "on_the_method": {"known_error": "This sort of defect wasn't checked systematically, but donors' levels deeper than 0.1 eV were 0.3 eV from measured ones on average, and anion vacancies' 0.5 eV."}}, "run_times": {"this_property": ["Our DFT code, r²SCAN single point (14 atoms, 72 k-points): 4 s on 4 vCPUs (AMD EPYC).", "Our DFT code, HSE06 single point with band energies (14 atoms, 48 k-points, bands at 2 k-points): 36 s on 16 vCPUs (AMD EPYC).", "Our DFT code, r²SCAN single point with band energies (14 atoms, 5×5×5 k-mesh, bands at 4 k-points): 5 s on 4 vCPUs (AMD EPYC).", "Our DFT code, r²SCAN DFPT Γ-point phonons, permittivity and Born charges with their ground state (14 atoms, 72 k-points, further k-points of its own for the field's response): 20 s on 16 vCPUs (AMD EPYC).", "pydefect, finite-size charge corrections, 22 runs: 1 to 2 s each on 4 vCPUs, summing to 42 s.", "Its runs, timed or not, include those on the perfect crystal, and the semilocal search for the defect's structures."]}}